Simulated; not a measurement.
{"material": "amorphous SiO₂/largely crystalline HfO₂ with an oxide layer of 50% La and 50% Pr", "family": "dipole layers between amorphous silica and largely crystalline hafnia", "design": {"dopant": "Pr", "codopant": "La", "share": 50}, "added_cations_1e14_per_cm2": {"La": 3.63, "Pr": 3.63}, "method": "Learned potentials made this structure. NEP89 quenched the two films, and PET-MAD relaxed them, and then, with every mass set to 25 u, melted the middle of the stack at 5000 K, held it at 3200 K for 4.5 ps, cooled it to 1400 K in 9 ps and then to 100 K, and relaxed it. r²SCAN in our DFT code at 500 eV (PAW, Γ point, dipole correction) then relaxed it for up to 12 steps, towards 0.12 eV/Å. Atoms tagged 0 stayed where the potentials put them, and those tagged 2 moved as one body. The undoped stacks' and crystalline oxides' values were calculated beforehand in our DFT code, with the same PAW files. A threshold shift is the vacuum step of a blank, which is the same stack with a layer of HfO₂, less this stack's. The learned potential is poor for open 4f shells, so it melted La in place of Pr, and only the DFT relaxation tells the two apart. There Pr is trivalent, with its 4f electrons held in the core, so their levels are left out of the gap.", "check_against_measurements": "This method missed its check: for six elements, differences between mean shifts were 0.32 V off, where 0.25 was allowed and predicting no change gives 0.44. That supports a large change's direction, and not its size. The other quantities are unchecked. No measured shift was compared for Pr.", "limits": "There is no silicon channel, gate metal or fixed charge, and the layer was put at the interface by hand. The potentials have no explicit long-range electrostatics. PET-MAD's energies favour large dipoles more than r²SCAN's do, so it probably exaggerates differences between layers. The slab's free faces can set its gap. The melt's height is fixed by an assumed volume for each oxide, which the added thickness mostly repeats.", "note": "This is one small glass. Its step scatters from glass to glass by 0.6 to 1.2 V, depending on the layer, so only the mean of many is a prediction. A state's shares are as our DFT code divides it among the atoms, and another division would give other shares.", "caution": "Some of these results are doubtful; see the notes after them.", "zero_of_the_shifts": "The blank only adds HfO₂ to HfO₂, which should shift nothing, yet its vacuum step lies 0.26 ± 0.05 V from that of the stack with no layer, for an unknown cause. So the zero of these shifts is unsure by about that much, and those from the blank were mostly more negative than the measured ones.", "threshold_shift_of_all_cells_V": {"mean": -0.665, "standard_error": 0.074, "cells": 126, "mean_from_the_stack_with_no_layer": -0.4}, "r2SCAN": {"vacuum_step_hafnia_less_silica_eV": 0.025, "slab_gap_eV": 3.828, "highest_filled_state_shares": {"O": 0.96, "Si": 0.0, "Hf": 0.02, "La": 0.01, "Pr": 0.01}, "lowest_empty_state_shares": {"O": 0.68, "Si": 0.28, "Hf": 0.0, "La": 0.02, "Pr": 0.01}, "threshold_shift_V": -1.55, "largest_force_left_eV_per_angstrom": 0.312, "dopants": {"La": {"effective_coordination_number": 5.27, "oxygen_bond_angstrom": 2.446, "share_of_its_oxygens_on_Si": 0.27, "share_of_its_oxygens_on_Hf": 0.73}, "Pr": {"effective_coordination_number": 5.27, "oxygen_bond_angstrom": 2.396, "share_of_its_oxygens_on_Si": 0.4, "share_of_its_oxygens_on_Hf": 0.55}}, "Si_O_Si_bridges": 44, "oxygens_on_one_Si": 8, "O_O_bonds": 0}, "structure_from_the_learned_potentials": {"cell_angstrom": [10.5, 10.5, 30.0], "elements": "O Si Si O O O Si O O O O Si O Si Si O Si Si O O O Si Si O O O O O O O O O Si O O O Si Si O O O Si O O O O Si O Si O Si O O O O Si O O Si Si O O Si Si O O Si O Si O O O Hf O O Hf O O Hf O O O Hf Hf Hf O O Hf O O Hf O O Hf O O O Hf O O O O O O Hf Hf O O O O O O O O O O O Hf Hf O O O O O O Hf Hf O O Hf O O Hf Hf Hf O O O O Hf O Hf Hf Hf O O La O La Pr Pr La Pr O O O O La O O O O O Pr", "tags": "11011110011110101111101110110111100101000000001100000110011111001001000012212211222112212211122211111112211121121222122111212212221122222111122111111111111111111111", "positions_angstrom": [[1.666, 2.382, 9.512], [2.037, 8.646, 9.631], [0.545, 3.571, 9.079], [1.85, 1.89, 14.322], [10.433, 4.383, 10.295], [7.943, 2.685, 12.27], [6.296, 4.576, 14.713], [4.433, 6.752, 5.492], [5.133, 9.379, 5.988], [8.609, 9.574, 10.72], [4.823, 5.468, 9.722], [9.687, 5.627, 10.992], [9.192, 0.498, 12.887], [8.955, 9.348, 7.128], [5.547, 9.334, 12.43], [5.259, 4.156, 5.548], [0.654, 7.897, 12.231], [8.647, 9.56, 12.341], [1.921, 7.934, 13.182], [5.538, 3.231, 15.248], [8.588, 5.155, 12.077], [8.358, 6.497, 8.382], [2.716, 1.294, 10.222], [4.335, 1.596, 10.014], [0.096, 2.75, 12.591], [4.256, 7.725, 7.929], [8.979, 6.553, 9.879], [0.294, 6.323, 11.935], [6.817, 6.023, 8.306], [4.859, 10.362, 13.471], [9.767, 8.505, 12.872], [7.17, 9.293, 12.918], [5.605, 0.558, 9.719], [9.848, 2.943, 8.104], [9.446, 10.3, 8.342], [4.916, 7.868, 12.511], [4.066, 5.213, 5.926], [1.764, 2.57, 12.883], [5.896, 3.523, 7.958], [5.955, 1.586, 6.033], [10.474, 4.151, 5.815], [6.244, 3.152, 6.412], [1.408, 8.662, 8.165], [2.59, 8.597, 5.925], [10.284, 9.016, 6.203], [8.441, 7.936, 7.702], [7.312, 4.142, 11.924], [9.591, 1.479, 10.493], [6.064, 0.06, 6.646], [7.864, 3.404, 6.226], [1.165, 8.214, 6.632], [2.559, 4.74, 5.478], [1.379, 4.453, 7.981], [7.2, 1.024, 9.669], [2.354, 1.459, 11.81], [1.242, 4.994, 6.43], [0.971, 6.608, 6.461], [2.789, 7.125, 9.742], [9.346, 1.882, 12.062], [8.697, 0.353, 9.709], [5.535, 9.904, 10.859], [6.916, 4.179, 10.339], [9.262, 3.897, 6.89], [3.867, 6.323, 8.719], [2.622, 10.187, 9.819], [5.434, 0.229, 8.146], [4.122, 8.143, 6.331], [0.909, 8.591, 10.794], [6.134, 4.733, 9.019], [9.126, 5.378, 7.532], [7.634, 10.082, 6.489], [3.843, 5.244, 7.525], [1.687, 7.109, 16.646], [5.584, 7.628, 22.705], [5.582, 10.351, 22.512], [9.225, 10.489, 20.261], [9.083, 7.627, 22.704], [7.335, 5.141, 24.466], [9.807, 1.869, 17.167], [9.57, 0.122, 18.336], [9.086, 10.351, 22.512], [0.332, 2.7, 24.516], [9.083, 3.848, 24.093], [8.843, 3.583, 20.421], [5.63, 5.556, 19.985], [3.832, 5.142, 24.467], [9.081, 2.377, 22.704], [5.566, 7.166, 16.95], [3.832, 7.95, 24.518], [7.333, 2.7, 24.522], [9.215, 7.305, 20.214], [1.021, 8.954, 16.03], [4.898, 1.751, 17.716], [9.084, 9.097, 24.095], [0.334, 7.95, 24.518], [0.334, 10.392, 24.469], [6.792, 3.921, 20.304], [1.946, 5.23, 20.169], [3.756, 0.394, 15.963], [2.472, 10.381, 18.88], [7.786, 1.436, 20.806], [5.473, 10.173, 19.31], [0.452, 6.416, 20.924], [0.332, 5.142, 24.467], [2.084, 3.847, 24.093], [4.149, 10.008, 17.676], [3.466, 1.208, 20.875], [7.887, 9.012, 20.363], [7.333, 10.39, 24.469], [3.172, 3.591, 19.389], [9.532, 7.561, 18.338], [9.085, 5.101, 22.509], [5.619, 7.451, 19.006], [2.084, 10.35, 22.512], [5.584, 5.102, 22.51], [5.584, 2.377, 22.706], [0.141, 8.935, 20.523], [5.584, 3.848, 24.093], [7.333, 6.513, 22.993], [0.596, 3.625, 20.281], [1.786, 5.998, 18.337], [0.464, 1.031, 20.845], [2.084, 2.376, 22.704], [10.331, 6.479, 15.921], [3.833, 2.701, 24.519], [3.833, 1.261, 22.995], [1.856, 2.058, 19.658], [7.334, 7.949, 24.52], [2.082, 5.101, 22.51], [2.084, 9.097, 24.094], [3.571, 8.063, 16.989], [3.788, 8.623, 20.86], [0.332, 6.512, 22.992], [5.584, 9.098, 24.095], [0.332, 1.262, 22.994], [2.083, 7.628, 22.702], [3.833, 10.391, 24.47], [2.377, 5.815, 15.28], [3.826, 5.925, 20.779], [2.107, 9.563, 20.634], [8.829, 2.894, 18.549], [7.332, 1.262, 22.995], [3.833, 6.513, 22.992], [5.797, 8.701, 20.556], [7.103, 6.716, 20.911], [5.868, 9.282, 16.681], [3.69, 6.115, 13.271], [6.148, 4.548, 12.978], [3.763, 3.59, 16.958], [6.132, 0.831, 15.376], [0.178, 4.825, 14.408], [9.112, 8.916, 16.586], [8.79, 5.301, 17.26], [10.1, 3.556, 16.088], [1.259, 2.068, 17.785], [8.913, 5.349, 19.618], [8.501, 0.802, 15.985], [5.528, 1.927, 19.911], [7.471, 7.115, 16.616], [7.837, 4.683, 15.055], [5.313, 5.847, 15.159], [5.317, 5.179, 17.971], [2.286, 4.09, 12.855], [2.409, 10.134, 14.434]]}, "structure_after_r2SCAN": {"cell_angstrom": [10.5, 10.5, 30.0], "elements": "O Si Si O O O Si O O O O Si O Si Si O Si Si O O O Si Si O O O O O O O O O Si O O O Si Si O O O Si O O O O Si O Si O Si O O O O Si O O Si Si O O Si Si O O Si O Si O O O Hf O O Hf O O Hf O O O Hf Hf Hf O O Hf O O Hf O O Hf O O O Hf O O O O O O Hf Hf O O O O O O O O O O O Hf Hf O O O O O O Hf Hf O O Hf O O Hf Hf Hf O O O O Hf O Hf Hf Hf O O La O La Pr Pr La Pr O O O O La O O O O O Pr", "tags": "11011110011110101111101110110111100101000000001100000110011111001001000012212211222112212211122211111112211121121222122111212212221122222111122111111111111111111111", "positions_angstrom": [[1.68, 2.388, 9.502], [2.058, 8.66, 9.617], [0.545, 3.571, 9.079], [1.943, 1.793, 14.274], [10.436, 4.375, 10.293], [7.996, 2.676, 12.189], [6.195, 4.421, 14.489], [4.433, 6.752, 5.492], [5.133, 9.379, 5.988], [8.581, 9.535, 10.66], [4.818, 5.454, 9.718], [9.717, 5.646, 10.961], [9.124, 0.444, 12.829], [8.955, 9.348, 7.128], [5.561, 9.309, 12.4], [5.259, 4.156, 5.548], [0.689, 7.922, 12.189], [8.626, 9.496, 12.279], [1.975, 7.961, 13.101], [5.267, 3.135, 14.82], [8.654, 5.155, 12.07], [8.358, 6.497, 8.382], [2.744, 1.28, 10.171], [4.355, 1.628, 9.976], [0.156, 2.628, 12.561], [4.256, 7.725, 7.929], [9.004, 6.576, 9.864], [0.374, 6.34, 11.845], [6.817, 6.023, 8.306], [4.927, 10.335, 13.463], [9.775, 8.47, 12.808], [7.175, 9.145, 12.85], [5.623, 0.582, 9.714], [9.848, 2.943, 8.104], [9.446, 10.3, 8.342], [4.861, 7.874, 12.39], [4.066, 5.213, 5.926], [1.832, 2.442, 12.827], [5.896, 3.523, 7.958], [5.955, 1.586, 6.033], [10.474, 4.151, 5.815], [6.244, 3.152, 6.412], [1.408, 8.662, 8.165], [2.59, 8.597, 5.925], [10.284, 9.016, 6.203], [8.441, 7.936, 7.702], [7.386, 4.133, 11.844], [9.627, 1.436, 10.466], [6.064, 0.06, 6.646], [7.864, 3.404, 6.226], [1.165, 8.214, 6.632], [2.559, 4.74, 5.478], [1.379, 4.453, 7.981], [7.216, 1.047, 9.636], [2.379, 1.321, 11.758], [1.242, 4.994, 6.43], [0.971, 6.608, 6.461], [2.787, 7.122, 9.729], [9.368, 1.824, 12.033], [8.695, 0.342, 9.697], [5.559, 9.938, 10.848], [7.019, 4.191, 10.258], [9.262, 3.897, 6.89], [3.867, 6.323, 8.719], [2.692, 10.181, 9.728], [5.434, 0.229, 8.146], [4.122, 8.143, 6.331], [0.922, 8.652, 10.765], [6.134, 4.733, 9.019], [9.126, 5.378, 7.532], [7.634, 10.082, 6.489], [3.843, 5.244, 7.525], [1.612, 6.956, 16.491], [5.871, 7.434, 22.342], [5.87, 10.158, 22.149], [9.493, 10.326, 19.914], [9.37, 7.434, 22.341], [7.622, 4.948, 24.103], [10.079, 1.753, 16.837], [9.953, 0.017, 18.021], [9.373, 10.157, 22.149], [0.62, 2.507, 24.153], [9.37, 3.655, 23.73], [9.143, 3.467, 20.091], [5.931, 5.43, 19.658], [4.12, 4.948, 24.104], [9.369, 2.183, 22.341], [5.75, 6.971, 16.679], [4.12, 7.756, 24.156], [7.62, 2.506, 24.159], [9.596, 7.149, 19.765], [1.129, 8.843, 15.805], [5.417, 1.887, 17.31], [9.372, 8.904, 23.732], [0.621, 7.756, 24.155], [0.621, 10.199, 24.106], [7.113, 3.795, 19.985], [2.251, 5.003, 19.845], [3.855, 0.334, 16.023], [2.648, 10.26, 18.585], [8.037, 1.214, 20.458], [5.727, 10.049, 18.96], [0.766, 6.226, 20.554], [0.62, 4.949, 24.104], [2.371, 3.654, 23.73], [4.3, 9.622, 17.472], [3.746, 1.014, 20.532], [8.225, 8.801, 19.728], [7.62, 10.197, 24.106], [3.476, 3.353, 19.112], [10.272, 7.326, 17.916], [9.372, 4.908, 22.146], [5.78, 7.352, 18.71], [2.371, 10.157, 22.149], [5.871, 4.908, 22.148], [5.871, 2.183, 22.343], [0.41, 8.751, 20.212], [5.871, 3.655, 23.73], [7.62, 6.319, 22.63], [0.868, 3.426, 19.987], [2.104, 5.638, 17.978], [0.749, 0.825, 20.518], [2.371, 2.183, 22.341], [10.334, 6.398, 15.531], [4.121, 2.507, 24.156], [4.12, 1.068, 22.632], [2.125, 1.848, 19.36], [7.621, 7.756, 24.158], [2.37, 4.908, 22.147], [2.371, 8.904, 23.731], [3.642, 7.825, 16.751], [4.067, 8.475, 20.457], [0.62, 6.318, 22.629], [5.872, 8.905, 23.732], [0.619, 1.068, 22.631], [2.37, 7.435, 22.339], [4.12, 10.198, 24.107], [2.363, 5.687, 15.036], [4.108, 5.754, 20.442], [2.359, 9.375, 20.315], [9.105, 2.741, 18.227], [7.62, 1.069, 22.632], [4.12, 6.319, 22.63], [6.094, 8.592, 20.212], [7.397, 6.594, 20.548], [5.977, 9.098, 16.357], [3.705, 6.058, 13.139], [6.14, 4.543, 12.771], [3.678, 3.326, 16.67], [6.231, 0.862, 15.386], [0.33, 4.761, 14.105], [9.247, 8.824, 16.353], [8.877, 5.059, 16.902], [10.255, 3.447, 15.783], [1.596, 2.04, 17.448], [9.201, 5.21, 19.229], [8.657, 0.702, 15.791], [5.804, 1.83, 19.524], [7.68, 7.002, 16.495], [7.71, 4.337, 14.937], [5.365, 5.796, 14.91], [5.674, 5.067, 17.666], [2.341, 3.96, 12.699], [2.595, 10.062, 14.376]]}, "notes_on_the_results": {"known_limit": "Where our DFT code holds a lanthanide's 4f shell in the core, it uses pslibrary's PAW files with an added f projector. That projector was set by agreement with VASP, so a repeat in VASP isn't wholly independent. "}, "run_times": ["melt and quench of 2 cells with the learned potential PET-MAD, 64 runs (164 atoms): 2,612 to 6,873 s each on 4 vCPUs (AMD EPYC, Intel Xeon).", "r²SCAN relaxation in our DFT code, 126 runs (164 atoms): 172 to 1,145 s each on 16 vCPUs (AMD EPYC, Intel Xeon).", "HSE06 single point in our DFT code, 4 runs (164 atoms): 485 to 807 s each on 16 vCPUs (AMD EPYC, Intel Xeon)."]}